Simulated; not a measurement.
{"formula": "ThMgSn", "space_group": "I4/mmm", "property": "electric field gradients and quadrupole couplings", "method": {"name": "r²SCAN", "program": "dft", "known_error": "In our tests on 74 crystals, 83 quadrupole couplings of various elements lay typically 10% from the measured ones, and within 25% four times in five, though small ones can be far off."}, "notes": ["The gradients are for atoms at rest. Vzz is the tensor's principal value of largest size. A coupling is the size of eQVzz/h, for the isotope's tabulated quadrupole moment Q (Stone, IAEA, INDC(NDS)-0833, 2021).", "Spin–orbit coupling is left out, which can move the gradients at and beside Th and Sn. In our tests it moved some heavy elements' by next to nothing, and Bi's in Bi₂Se₃ by over half.", "We haven't compared a gradient at Th with measurement, so the known error doesn't cover it."], "caution": "Some of these results are doubtful; see the notes after them.", "structure": {"cell": {"a": 4.47, "c": 16.334}, "sites": [["Th", "4e", 0, 0, 0.1715], ["Mg", "4c", 0, 0.5, 0], ["Sn", "4e", 0, 0, 0.371]], "relaxed_in": "r²SCAN", "starting_structure": "a calculated one from the Alexandria database"}, "values": {"sites": {"Th": {"Vzz_1e21_V_per_m2": 13.9, "asymmetry": 0.0, "isotope": "229Th", "quadrupole_coupling_size_MHz": 1043, "highest_NQR_line_MHz": 313}, "Mg": {"Vzz_1e21_V_per_m2": 0.55, "asymmetry": 0.16, "Vzz_axis": "at right angles to c", "isotope": "25Mg", "quadrupole_coupling_size_MHz": 2.65, "highest_NQR_line_MHz": 0.791}, "Sn": {"Vzz_1e21_V_per_m2": 5.4, "asymmetry": 0.0}}}, "ground_state": {"method": "r²SCAN", "program": "dft", "energy_above_hull_meV_per_atom": 0, "magnetic_order": "none"}, "notes_on_the_results": {"notes": ["At Th and Sn, a coarser mesh of k-points may change the gradient by up to a quarter, or by 0.04 × 10²¹ V/m² where it is small."]}, "run_times": {"this_property": ["r²SCAN single point with electric field gradients (6 atoms, 2,700 k-points): 21 s on 16 vCPUs (Intel Xeon).", "r²SCAN single point with electric field gradients (6 atoms, 1,125 k-points): 29 s on 4 vCPUs (Intel Xeon).", "Together these used 7.5 vCPU-minutes."]}}